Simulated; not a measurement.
{"formula": "MnAlP", "space_group": "Pnma", "property": "magnetic ground state among collinear orders", "method": {"name": "r²SCAN", "program": "dft", "known_error": "On metals of V to Ni other than oxides and halides in our tests, it told rightly whether a magnet has a net moment or is an antiferromagnet in 82 of 96, made strong magnets' net moments 14% too large on average, and gave moments to 13 of 22 that have no magnetic order. Its competing phases and elements may have used any of our builds. Put on one zero, their energies agreed within 0.13 meV per atom in nine of ten, but about one magnetic run in fifty ended in another state."}, "notes": ["The moments are spins alone, and a site's is that within a sphere whose radius is about 0.4 of its atom's shortest bond.", "Plain r²SCAN's moments in the antiferromagnetic metals that we tested were about right where the measured ones are large, but 1 to 2 μB too high where those are about 2 μB or less. Plain r²SCAN also gives moments, small or large, to many metals that have no magnetic order."], "caution": "Some of these results are doubtful; see the notes after them.", "values": {"magnetic_order": "antiferromagnetic", "kind_of_order_is_decided_in_this_method": true, "net_moment_μB_per_formula_unit": 0.0, "site_moments_μB": {"Mn": [2.21, -2.21], "P": [0.03, -0.03]}, "list_of_orders": [{"order": "the ground state's order (spins opposed in all of the Mn–Mn pairs at 2.89 Å, none at 3.34 Å and all at 4.12 Å)", "energy_meV_per_magnetic_atom": -154}, {"order": "spins opposed in half of the Mn–Mn pairs at 2.89 Å, none at 3.34 Å and all at 4.12 Å", "energy_meV_per_magnetic_atom": -131}, {"order": "spins opposed in all of the Mn–Mn pairs at 2.89 Å, none at 3.34 Å and none at 4.12 Å", "energy_meV_per_magnetic_atom": -129}, {"order": "spins opposed in half of the Mn–Mn pairs at 2.89 Å, all at 3.34 Å and all at 4.12 Å", "energy_meV_per_magnetic_atom": -123}, {"order": "parallel spins (1.1 μB on Mn)", "energy_meV_per_magnetic_atom": 0}]}, "structure": {"cell": {"a": 6.265, "b": 3.34, "c": 7.53}, "sites": [["Mn", "4c", 0.1681, 0.25, 0.0751], ["Al", "4c", -0.0055, 0.25, 0.6543], ["P", "4c", 0.3128, 0.25, 0.3584]], "relaxed_in": "r²SCAN", "starting_structure": "a calculated one from the Alexandria database"}, "ground_state": {"method": "r²SCAN", "program": "dft", "energy_above_hull_meV_per_atom": 217}, "notes_on_the_results": {"notes": ["By their coarse meshes of k-points, the list's energies can be several meV off.", "The crystal's relaxation moved far from the starting structure.", "Spins are opposed in all of the Mn–Mn pairs at 2.92 Å and in none at 3.34 Å. The spins form alternating (001) layers, 1.1 to 2.6 Å apart.", "This is the lowest state found from 33 collinear starts. The list's distances and energies, per Mn, are from rougher runs with fewer k-points, on one structure close to the final one. With the two compared states relaxed and with the full k-points, this state lies 95 meV per Mn below parallel spins. The list leaves out further states, from −112 up."]}}